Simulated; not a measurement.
{"formula": "PrNiIn4", "space_group": "Cmcm", "property": "orbital make-up of the electronic states", "method": {"name": "r²SCAN, with Löwdin's projections of the states", "program": "our DFT code", "known_error": "In our tests on 61 crystals, our DFT code and VASP agreed within 0.05 eV on a centre and 1 point on a share nine times in ten, but another choice of orbitals often changes a share by 10 to 60% of itself, and typically moves a centre by 0.1 eV, or by 0.3 for an early metal's d and 0.7 for a metal's p."}, "notes": ["Our DFT code projects the states on free atoms' orbitals, made orthogonal by Löwdin's method, and our own script averages over energy, so counts and shares are approximate.", "A shell's centre is the mean energy of the middle 80% of its filled states, over all its element's atoms, and its marks are the means around their 10% and 90% points. Its count includes its share of the bonds, so a formally empty shell has one too.", "Energies are from the Fermi level, and states are counted down to −12 eV, or −17 for Pr 5d, In 5s and In 5p. A shell may have gaps between its marks, so its centre is a mean and needn't be a level. Weight in a distant band can pull a mark far out, and the centre too.", "Densities of states are of both spins, and are converged to about 5%, except beside narrow peaks and in dips. Those at the Fermi level are averaged over about 0.1 eV, so beside a steep edge they take in its tail.", "The rest of the states lies in shells that aren't named, such as most elements' outer s, or in no orbital, as between the atoms. Most metals' empty p shells aren't projected on, so their neighbours' counts and shares take in part of that weight.", "The d shell of Pr is wide enough to take in part of the neighbours' states, so its weight in the filled states and at the Fermi level can be too high.", "These states are calculated without spin–orbit coupling, which would split In 5p.", "The remaining notes are on the crystal's structure and ground state.", "Pr is calculated as trivalent, with its 4f electrons held in the core, so their moment and levels are left out. Its PAW file is pslibrary's, regenerated with an added f projector that was set by agreement with VASP."], "structure": {"cell": {"a": 4.457, "b": 16.854, "c": 7.22}, "sites": [["Pr", "4c", 0, 0.3835, 0.25], ["Ni", "4c", 0, 0.7259, 0.25], ["In", "4a", 0, 0, 0], ["In", "4c", 0, 0.5761, 0.25], ["In", "8f", 0, 0.1895, 0.0484]], "relaxed_in": "r²SCAN", "starting_structure": "a calculated one from the Materials Project"}, "values": {"filled_shells": {"Pr 5d": {"electrons_per_atom": 2.3, "centre_eV": -2.27, "lower_mark_eV": -6.0, "upper_mark_eV": -0.4}, "Ni 3d": {"electrons_per_atom": 8.9, "centre_eV": -1.87, "lower_mark_eV": -2.8, "upper_mark_eV": -1.1}, "In 5s": {"electrons_per_atom": 1.1, "centre_eV": -5.76, "lower_mark_eV": -8.8, "upper_mark_eV": -2.2}, "In 5p": {"electrons_per_atom": 2.0, "centre_eV": -3.23, "lower_mark_eV": -7.4, "upper_mark_eV": -0.8}}, "states_at_the_fermi_level_per_eV_per_atom": 0.37, "mean_states_per_eV_per_atom_in_ranges_from_the_fermi_level": {"−1.5 to 0 eV": 0.58, "−0.3 to 0 eV": 0.39, "0 to 0.3 eV": 0.32, "0 to 1.5 eV": 0.42}, "shares_at_the_fermi_level_percent": {"In 5p": 41, "Pr 5d": 27, "Ni 3d": 18, "In 5s": 10, "the rest": 4}, "states_at_the_fermi_level_per_eV_per_atom_of_its_element": {"Pr 5d": 0.58, "Ni 3d": 0.39, "In 5s": 0.057, "In 5p": 0.23}}, "ground_state": {"method": "r²SCAN", "program": "our DFT code", "energy_above_hull_meV_per_atom": 0, "magnetic_order_without_4f_moments": "none"}, "notes_on_the_results": {"notes": ["Within 1.5 eV of the Fermi level the density of states, per eV and atom and averaged over about 0.1 eV, is highest (1.25) at the lower end of that range. Within 1.5 eV of the Fermi level it is lowest (0.32) at +0.20 eV."]}, "run_times": {"this_property": ["Our DFT code, r²SCAN single point with density of states (12 atoms, 320 k-points, 2,025-point k-mesh for the density of states): 65 s on 16 vCPUs (AMD EPYC)."]}}